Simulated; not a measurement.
{"formula": "C14H24FeKN8", "space_group": "I4/m", "property": "lattice thermal conductivity", "of": {"temperature_K": 300}, "method": {"name": "harmonic phonons by finite displacements in r²SCAN+rVV10", "program": "The DFT code for the forces and phonopy 4.13 for the interpolation, with our own scripts for the force constants and sums"}, "notes": ["Its magnetic state has less symmetry than its space group, as has any distortion that comes with it, which can split modes, and where it makes two kinds of one named point, the softer is listed.", "Wavevectors q are in the reciprocal axes of the conventional cell.", "The remaining notes are on the crystal's structure and ground state.", "Without a U, the gap in r²SCAN+rVV10 of a compound with moments on an open d shell can be several times too narrow.", "r²SCAN+rVV10 can choose the wrong magnetic order, or give one to a crystal that really has none."], "caution": "Some of these results are doubtful; see the notes after them.", "structure": {"cell": {"a": 8.65, "c": 11.975}, "sites": [["K", "2a", 0, 0, 0], ["Fe", "2b", 0, 0, 0.5], ["C", "4e", 0, 0, 0.3386], ["C", "8h", 0.3206, 0.3683, 0], ["C", "16i", 0.0818, 0.614, 0.1779], ["N", "4d", 0, 0.5, 0.25], ["N", "4e", 0, 0, 0.2413], ["N", "8h", 0.214, 0.2855, 0], ["H", "16i", -0.0028, 0.6682, 0.1232], ["H", "16i", 0.0523, 0.3324, 0.3707], ["H", "16i", 0.1358, 0.7, 0.2314]], "relaxed_in": "r²SCAN+rVV10", "starting_structure": "a measured one from the Crystallography Open Database"}, "values": {"conductivity_W_per_m_K": null}, "ground_state": {"method": "r²SCAN+rVV10", "program": "dft", "energy_above_hull_meV_per_atom": 189, "magnetic_order": "ferromagnetic", "kind_of_order_is_decided_in_this_method": false}, "notes_on_the_results": {"notes": ["No conductivity was calculated, since the Boltzmann equation needs every phonon to be real.", "Harmonic force constants are symmetric, but those from this crystal's frozen waves depart from that by up to 3 eV/Å², where under 0.01 is usual. So the waves' forces are unsound, perhaps because the electrons didn't keep one state as the atoms moved, and they don't show whether the crystal would distort. None of the spectrum's numbers counts as a value.", "There are imaginary modes at 6 of the 6 wavevectors that were calculated. The lowest calculated mode is 1335i cm⁻¹ at q = (1/2, 0, 1/2). It has 83% of its kinetic energy on C and 13% on H.", "The remaining notes are on the crystal's structure and ground state.", "Its volume ends 6% smaller than in the measured structure from which it began.", "The magnetic order is undecided, since the lowest states are too close to rank with confidence. The spins lie 8.6 Å or more apart and hardly couple, so they would be paramagnetic at all but the lowest temperatures.", "A distortion to a lower symmetry shifts atoms by up to 0.05 Å, which is averaged out in the structure that is given."], "on_the_method": {"known_error": "This calculation's forces are unsound, so the errors that the method had in our tests don't apply to it."}}, "run_times": {"this_property": ["r²SCAN+rVV10 single point, 357 runs (spin-polarised): from 34 s (48 atoms, 128 k-points) to 15 min (96 atoms, 64 k-points) on 16 vCPUs, summing to 37 h.", "PBEsol+U single point, 2 runs (48 atoms, 3×3×3 k-mesh, spin-polarised): 14 to 18 s each on 16 vCPUs (Intel Xeon).", "PBEsol+U search for the lowest filling of the orbitals (48 atoms, 8 k-points, spin-polarised, light settings): 2.1 min on 4 vCPUs (Intel Xeon).", "PBEsol+U relaxation, 2 runs (48 atoms, spin-polarised): 26 s (3×3×3 k-mesh, 10 steps) and 29 s (90 k-points, 2 steps) on 16 vCPUs (Intel Xeon).", "PBEsol+U single point with band energies, 2 runs (48 atoms, 90 k-points, spin-polarised): 26 s (bands at 5 k-points) and 45 s (bands at 73 k-points) on 16 vCPUs (Intel Xeon).", "PBEsol+U DFPT permittivity and Born charges with their ground state (48 atoms, 45 k-points, further k-points of its own for the field's response, spin-polarised): 6.0 min on 16 vCPUs (Intel Xeon).", "phonopy, phonon spectrum and thermal properties from given force constants (48 atoms): 39 s on 4 vCPUs (AMD EPYC).", "phonopy, phonon density of states from given force constants (48 atoms): 16 s on 4 vCPUs (AMD EPYC).", "Together these used 593 vCPU-hours."]}}